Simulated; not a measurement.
{"formula": "LaHo3S6", "space_group": "P2_1/m", "property": "Bader charges", "method": {"name": "r²SCAN, with Bader's analysis of the density", "program": "our DFT code", "known_error": "In our tests on ten compounds of lanthanides with 4f in the core, our DFT code's charge on the lanthanide was 0.03 to 0.08 e higher than VASP's, and no other element's differed by more."}, "notes": ["Sites are numbered by element in the order of the structure's list, and are given only where an element's atoms differ by 0.05 e or more.", "A Bader charge is not an oxidation state: in a salt it's usually smaller, and in an alloy it also counts how the atoms share the space.", "Our own script averages the atoms' charges, and gives any maximum of the density on a bond between two like atoms of a non-metal or metalloid to those atoms.", "The remaining notes are on the crystal's structure and ground state.", "Ho is calculated as trivalent, with its 4f electrons held in the core, so their moment and levels are left out. Its PAW file is pslibrary's, regenerated with an added f projector that was set by agreement with VASP.", "The gap in r²SCAN is typically 20 to 30% too narrow, by our tests."], "values": {"mean_charges_e": {"La": 1.93, "Ho": 1.98, "S": -1.31}, "charges_of_unlike_sites_e": {"S1": -1.3, "S2": -1.34, "S3": -1.29, "S4": -1.33, "S5": -1.29, "S6": -1.33}, "mean_basin_volumes_Å3": {"La": 20.6, "Ho": 15.3, "S": 28.5}}, "structure": {"cell": {"a": 11.066, "b": 3.997, "c": 11.337, "beta": 108.82}, "sites": [["La", "2e", 0.0512, 0.25, 0.1955], ["Ho", "2e", 0.1613, 0.25, 0.588], ["Ho", "2e", 0.4451, 0.25, 0.3334], ["Ho", "2e", 0.6788, 0.25, 0.0012], ["S", "2e", 0.1211, 0.25, 0.9632], ["S", "2e", 0.393, 0.25, 0.5563], ["S", "2e", 0.478, 0.25, 0.111], ["S", "2e", 0.7298, 0.25, 0.7702], ["S", "2e", 0.8017, 0.25, 0.2513], ["S", "2e", 0.9178, 0.25, 0.5916]], "relaxed_in": "r²SCAN", "starting_structure": "a calculated one from the Materials Project"}, "ground_state": {"method": "r²SCAN", "program": "our DFT code", "energy_above_hull_meV_per_atom": 0, "magnetic_order_without_4f_moments": "none"}, "run_times": {"this_property": ["Our DFT code, r²SCAN single point with Bader charges (20 atoms, 84 k-points): 15 s on 16 vCPUs (AMD EPYC)."]}}